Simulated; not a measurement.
{"material": "MoN on AlGaN₂(10-10)", "family": "contacts to nitride semiconductors", "design": {"semiconductor": "AlGaN2", "face": "(10-10)", "contact": "MoN"}, "name": "MoN on AlGaN₂(10-10)", "semiconductor": "AlGaN2", "semiconductor_face": "(10-10)", "contact": "MoN", "contact_structure": "rock salt", "contact_space_group": "Fm-3m", "spin": "none, so any magnetic order is left out", "terminating_element": null, "segregated_element": null, "method": "Periodic cells of alternating semiconductor and contact, each with two interfaces and its own orientation of the contact, which takes the strain. The learned potential PET-MAD chose each cell's endings and arrangement. Our DFT code then relaxed all but the semiconductor's middle in r²SCAN (PAW, 480 eV). A barrier joins r²SCAN's Fermi level to the bulk's HSE06 band edges through the electrostatic potential in that middle, with spin–orbit coupling in the valence edge. It is the named face's, and the interface energy is the mean of that face's and the opposite one's. The interface energy is against the bulk semiconductor and a bulk supercell of the strained contact that is free to distort, at the chemical potentials given, which are in the middle of any range that is left free, and against the pure element for any added atoms. That supercell has the area in which the cell was searched, and is at least 8 Å thick. The interface energy with no reservoir has each cell at the potentials that favour it least, of those that the two crystals allow with the difference between the two mixed elements held as given. A relaxation has settled once its forces are under 0.12 eV/Å and the next step promises under 0.03 eV, or once they are under 0.35 eV/Å and two steps have gained under 0.03 eV.", "check_against_measurements": {"summary": "This method failed its comparison with measurements on such contacts. Against published electron barriers of 13 contacts on GaN and AlN, it was 1.16 eV off (root mean square), though studies of n-type and p-type layers differ by more than that among themselves. Within one study, the difference between two contacts was 1.00 eV off, which is worse than the 0.42 eV of predicting none. AlGaN₂, BN, most compounds and interface energies are unchecked. That comparison came before the search was made to favour stoichiometric faces, and a rerun of most of its cases was still worse than predicting none. The calculated gaps of GaN and AlN are 3.15 and 5.61 eV, against a measured 3.43 (Liu et al., MRS Proceedings) and 6.02 (Physical Review B 82, 075208, 2010). So these values are this method's, and aren't known to be a real contact's.", "properties": {}}, "notes": ["this face is nonpolar, but the ordered crystal's two sides differ, so the barrier is one side's, and is rough, as the potential's slope in the semiconductor's middle is followed in a straight line to the face", "every interface is clean and at 0 K; the search lets the outer 3 to 4 Å of each crystal mix, which for a reactive metal can take up most or all of the contact, as that may be only 11 Å thick", "the search is short and can miss the lowest arrangement, and the barriers have no image lowering or band bending", "the k-mesh is shifted to leave out the zone's centre, so states at a band's very edge aren't sampled; a negative barrier means that the Fermi level lies in the band, and its size is rough", "VASP supplied the band edges' small steps from the k-mesh to the true extrema, and the spin–orbit shift", "the two mixed elements' chemical potentials differ as the energies of formation of AlN and GaN do, or as nearly as the contact allows", "AlGaN₂ is an ordered crystal, which stands for the alloy with equal parts"], "caution": "Some of these results are doubtful; see the notes after them.", "electron_barrier_eV": 1.82, "hole_barrier_eV": 2.37, "hse06_band_gap_eV": 4.18, "interface_energy_J_per_m2": 1.05, "interface_energy_with_no_reservoir_J_per_m2": 1.1, "values_are": "means over the cells", "cells_without_a_result": 0, "barrier_standard_error_eV": 0.19, "barrier_standard_error_is": "from the 0.27 eV by which such a contact's cells usually scatter", "chemical_potentials_against_the_elements_eV": {"Al": -3.16, "Ga": -1.21, "N": -0.08, "Mo": -0.08}, "cells": [{"contact_face": "(111)", "contact_strains_percent": [2.9, -3.7], "area_angstrom2": 32.1, "formula": "Al18Ga18Mo24N62", "electron_barrier_eV": 1.71, "hole_barrier_eV": 2.48, "interface_energy_J_per_m2": 1.11, "rough_electron_barrier_at_the_opposite_face_eV": 1.35, "k_mesh": [6, 6, 1], "largest_force_eV_per_angstrom": 0.17, "relaxation_settled": false, "thickest_mixed_layer_angstrom": 0.0, "contact_atoms": 44, "contact_atoms_over_3.6_angstrom_from_the_semiconductors": 28, "structure_from_the_learned_potential": {"lattice_angstrom": [[3.145, 5.098, 0.0], [-3.145, 5.098, 0.0], [-1.579, -1.427, 41.381]], "species": ["Mo", "Mo", "Mo", "Mo", "N", "N", "Mo", "Mo", "N", "N", "Mo", "Mo", "N", "N", "N", "N", "Al", "Al", "Ga", "Ga", "N", "N", "N", "N", "Al", "Al", "N", "N", "Ga", "Ga", "Al", "N", "Al", "N", "Ga", "N", "Ga", "N", "Al", "N", "Al", "N", "Ga", "N", "Ga", "N", "Al", "N", "Al", "N", "Ga", "N", "Ga", "N", "Al", "N", "Al", "N", "Ga", "N", "Ga", "N", "Al", "N", "Al", "N", "Ga", "N", "Ga", "N", "Al", "Al", "N", "N", "N", "N", "Ga", "Ga", "Al", "Al", "N", "N", "N", "N", "Ga", "Ga", "Mo", "Mo", "N", "N", "N", "N", "Mo", "Mo", "N", "N", "N", "N", "Mo", "Mo", "Mo", "Mo", "N", "N", "N", "N", "Mo", "Mo", "Mo", "Mo", "N", "N", "N", "N", "Mo", "Mo", "Mo", "Mo", "N", "N", "N", "N"], "cartesian_positions_angstrom": [[0.014, 5.511, -17.007], [0.004, 0.414, -17.006], [-1.565, 3.183, -16.014], [1.58, 3.172, -15.993], [0.002, 1.779, -15.458], [0.011, 6.875, -15.458], [1.577, 5.734, -14.456], [-1.57, 5.741, -14.456], [-1.57, 3.741, -14.07], [1.576, 3.741, -14.054], [-0.002, 2.65, -13.362], [0.004, 7.746, -13.362], [0.005, 5.821, -13.015], [0.004, 0.724, -13.014], [-0.001, 3.221, -11.414], [-0.001, 8.318, -11.415], [0.002, 5.115, -11.29], [0.001, 10.212, -11.29], [1.573, 7.633, -10.46], [-1.573, 7.633, -10.461], [1.574, 5.678, -10.413], [-1.572, 5.678, -10.413], [-1.573, 3.207, -8.657], [1.572, 3.207, -8.657], [1.573, 5.1, -8.593], [-1.572, 5.1, -8.593], [0.0, 5.678, -7.713], [0.0, 0.58, -7.713], [-0.0, 2.544, -7.719], [-0.0, 7.642, -7.719], [0.001, 5.106, -5.887], [-0.0, 3.212, -5.916], [0.001, 0.008, -5.888], [-0.0, 8.31, -5.916], [-1.573, 2.55, -4.994], [1.573, 5.681, -4.994], [1.573, 2.55, -4.994], [-1.573, 5.681, -4.994], [1.573, 5.109, -3.178], [1.573, 3.217, -3.178], [-1.573, 5.109, -3.178], [-1.573, 3.217, -3.178], [0.0, 2.55, -2.27], [0.0, 0.584, -2.27], [0.0, 7.647, -2.27], [0.0, 5.681, -2.27], [0.0, 0.012, -0.454], [0.0, 8.314, -0.454], [0.0, 5.109, -0.454], [0.0, 3.217, -0.454], [1.573, 2.55, 0.454], [-1.573, 5.681, 0.454], [-1.573, 2.55, 0.454], [1.573, 5.681, 0.454], [-1.573, 5.109, 2.27], [-1.573, 3.217, 2.27], [1.573, 5.109, 2.27], [1.573, 3.217, 2.27], [0.0, 7.647, 3.178], [0.0, 5.681, 3.178], [0.0, 2.55, 3.178], [0.0, 0.584, 3.178], [0.0, 5.109, 4.994], [0.0, 3.217, 4.994], [0.0, 0.012, 4.994], [0.0, 8.314, 4.994], [-1.572, 2.551, 5.891], [1.572, 5.684, 5.905], [1.573, 2.551, 5.891], [-1.573, 5.684, 5.905], [1.573, 5.107, 7.697], [-1.572, 5.107, 7.697], [1.573, 3.214, 7.738], [-1.572, 3.214, 7.738], [-0.0, 0.584, 8.612], [-0.0, 5.681, 8.612], [0.0, 7.639, 8.614], [0.0, 2.542, 8.614], [0.0, 10.2, 10.394], [0.0, 5.103, 10.394], [0.001, 8.323, 10.482], [0.001, 3.226, 10.482], [1.572, 5.698, 11.247], [-1.574, 5.698, 11.247], [1.574, 7.689, 11.348], [-1.571, 7.689, 11.348], [1.572, 5.581, 13.301], [-1.573, 5.581, 13.301], [-1.575, 7.517, 13.305], [1.57, 7.517, 13.305], [-0.002, 9.686, 13.592], [-0.002, 4.588, 13.591], [-0.001, 7.957, 14.688], [-0.001, 2.86, 14.688], [-1.571, 7.062, 16.023], [1.576, 7.062, 16.023], [0.008, 9.417, 16.091], [0.008, 4.32, 16.089], [0.011, 5.961, 17.186], [0.011, 0.863, 17.19], [-1.566, 3.77, 17.288], [1.578, 3.77, 17.288], [1.575, 5.626, 18.6], [0.005, 2.744, 18.355], [0.005, 7.841, 18.352], [-1.564, 5.626, 18.599], [-1.566, 7.517, 19.643], [0.006, 9.666, 19.674], [0.005, 4.565, 19.684], [1.576, 7.517, 19.643], [1.577, 3.923, 21.123], [0.004, 1.33, 20.867], [0.003, 6.428, 20.873], [-1.582, 3.922, 21.123], [-1.574, 5.844, 22.27], [0.003, 8.06, 22.398], [0.003, 2.968, 22.387], [1.583, 5.844, 22.27], [-1.59, 7.183, 23.9], [0.002, 9.93, 23.286], [0.002, 4.84, 23.275], [1.575, 7.184, 23.899]]}, "structure_relaxed_in_r2scan": {"lattice_angstrom": [[3.145, 5.098, 0.0], [-3.145, 5.098, 0.0], [-1.817, -1.139, 41.304]], "species": ["Mo", "Mo", "Mo", "Mo", "N", "N", "Mo", "Mo", "N", "N", "Mo", "Mo", "N", "N", "N", "N", "Al", "Al", "Ga", "Ga", "N", "N", "N", "N", "Al", "Al", "N", "N", "Ga", "Ga", "Al", "N", "Al", "N", "Ga", "N", "Ga", "N", "Al", "N", "Al", "N", "Ga", "N", "Ga", "N", "Al", "N", "Al", "N", "Ga", "N", "Ga", "N", "Al", "N", "Al", "N", "Ga", "N", "Ga", "N", "Al", "N", "Al", "N", "Ga", "N", "Ga", "N", "Al", "Al", "N", "N", "N", "N", "Ga", "Ga", "Al", "Al", "N", "N", "N", "N", "Ga", "Ga", "Mo", "Mo", "N", "N", "N", "N", "Mo", "Mo", "N", "N", "N", "N", "Mo", "Mo", "Mo", "Mo", "N", "N", "N", "N", "Mo", "Mo", "Mo", "Mo", "N", "N", "N", "N", "Mo", "Mo", "Mo", "Mo", "N", "N", "N", "N"], "cartesian_positions_angstrom": [[0.169, 5.356, -16.855], [0.244, 0.237, -16.869], [-1.583, 3.11, -16.387], [1.547, 2.997, -15.94], [-0.069, 1.726, -15.455], [0.074, 6.856, -15.458], [1.54, 5.654, -14.413], [-1.549, 5.779, -14.432], [-1.541, 3.65, -14.326], [1.541, 3.684, -13.992], [-0.076, 2.634, -13.391], [0.097, 7.783, -13.428], [0.052, 5.822, -13.01], [0.004, 0.675, -13.034], [-0.01, 3.229, -11.407], [0.002, 8.329, -11.414], [0.006, 5.126, -11.294], [-0.002, 10.221, -11.298], [1.565, 7.648, -10.479], [-1.571, 7.656, -10.484], [1.575, 5.692, -10.398], [-1.571, 5.696, -10.408], [-1.574, 3.216, -8.644], [1.572, 3.215, -8.651], [1.574, 5.111, -8.6], [-1.573, 5.112, -8.605], [-0.0, 5.685, -7.704], [0.002, 0.588, -7.704], [-0.001, 2.551, -7.729], [-0.0, 7.648, -7.728], [-0.0, 5.108, -5.896], [0.001, 3.212, -5.908], [0.0, 0.01, -5.896], [-0.001, 8.31, -5.907], [-1.573, 2.55, -4.994], [1.573, 5.681, -4.994], [1.573, 2.55, -4.994], [-1.573, 5.681, -4.994], [1.573, 5.109, -3.178], [1.573, 3.217, -3.178], [-1.573, 5.109, -3.178], [-1.573, 3.217, -3.178], [0.0, 2.55, -2.27], [0.0, 0.584, -2.27], [0.0, 7.647, -2.27], [0.0, 5.681, -2.27], [0.0, 0.012, -0.454], [0.0, 8.314, -0.454], [0.0, 5.109, -0.454], [0.0, 3.217, -0.454], [1.573, 2.55, 0.454], [-1.573, 5.681, 0.454], [-1.573, 2.55, 0.454], [1.573, 5.681, 0.454], [-1.573, 5.109, 2.27], [-1.573, 3.217, 2.27], [1.573, 5.109, 2.27], [1.573, 3.217, 2.27], [0.0, 7.647, 3.178], [0.0, 5.681, 3.178], [0.0, 2.55, 3.178], [0.0, 0.584, 3.178], [0.0, 5.109, 4.994], [0.0, 3.217, 4.994], [0.0, 0.012, 4.994], [0.0, 8.314, 4.994], [-1.573, 2.553, 5.908], [1.572, 5.689, 5.888], [1.573, 2.553, 5.908], [-1.572, 5.689, 5.888], [1.573, 5.117, 7.703], [-1.573, 5.117, 7.703], [1.572, 3.221, 7.725], [-1.572, 3.221, 7.725], [-0.0, 0.597, 8.588], [0.0, 5.693, 8.59], [0.0, 7.649, 8.634], [-0.0, 2.553, 8.637], [-0.0, 10.215, 10.401], [0.0, 5.116, 10.405], [0.0, 8.338, 10.462], [-0.0, 3.238, 10.469], [1.575, 5.736, 11.204], [-1.575, 5.737, 11.203], [1.569, 7.689, 11.365], [-1.569, 7.689, 11.364], [1.565, 5.471, 13.277], [-1.567, 5.472, 13.276], [-1.552, 7.434, 13.319], [1.55, 7.434, 13.319], [0.0, 9.59, 13.273], [-0.001, 4.456, 13.224], [-0.001, 8.075, 14.668], [0.0, 2.939, 14.588], [-1.615, 7.303, 15.966], [1.623, 7.304, 15.964], [0.001, 9.657, 15.955], [0.003, 4.55, 15.804], [0.002, 6.26, 16.957], [-0.008, 1.037, 17.223], [-1.469, 4.053, 17.136], [1.475, 4.044, 17.144], [1.437, 5.731, 18.517], [-0.012, 3.015, 18.381], [0.005, 8.129, 18.152], [-1.447, 5.732, 18.508], [-1.435, 7.653, 19.569], [-0.011, 9.881, 19.518], [-0.026, 4.55, 19.847], [1.426, 7.644, 19.596], [1.655, 4.044, 21.037], [-0.02, 1.438, 20.754], [-0.048, 6.595, 20.888], [-1.688, 4.077, 21.039], [-1.753, 6.009, 22.231], [-0.035, 8.142, 22.422], [-0.053, 3.146, 22.159], [1.612, 5.99, 22.152], [-2.039, 7.335, 23.852], [-0.069, 10.051, 23.283], [-0.064, 4.908, 23.25], [1.486, 7.269, 23.75]]}}, {"contact_face": "(111)", "contact_strains_percent": [2.9, -3.7], "area_angstrom2": 32.1, "formula": "Al18Ga18Mo20N58", "electron_barrier_eV": 1.92, "hole_barrier_eV": 2.26, "interface_energy_J_per_m2": 1.0, "rough_electron_barrier_at_the_opposite_face_eV": 2.59, "k_mesh": [6, 6, 1], "largest_force_eV_per_angstrom": 0.131, "relaxation_settled": true, "thickest_mixed_layer_angstrom": 0.0, "contact_atoms": 40, "contact_atoms_over_3.6_angstrom_from_the_semiconductors": 24, "structure_from_the_learned_potential": {"lattice_angstrom": [[3.145, 5.098, 0.0], [-3.145, 5.098, 0.0], [-0.628, 2.61, 38.737]], "species": ["N", "N", "N", "N", "Mo", "Mo", "Mo", "N", "N", "N", "N", "Mo", "Al", "Al", "N", "N", "N", "N", "Ga", "Ga", "Al", "Al", "N", "N", "N", "N", "Ga", "Ga", "Al", "N", "Al", "N", "Ga", "N", "Ga", "N", "Al", "N", "Al", "N", "Ga", "N", "Ga", "N", "Al", "N", "Al", "N", "Ga", "N", "Ga", "N", "Al", "N", "Al", "N", "Ga", "N", "Ga", "N", "Al", "N", "Al", "N", "Ga", "N", "Ga", "N", "Al", "Al", "N", "N", "Ga", "N", "Ga", "N", "N", "Al", "Al", "N", "Ga", "Ga", "N", "N", "N", "N", "Mo", "Mo", "N", "N", "Mo", "Mo", "N", "N", "Mo", "Mo", "Mo", "Mo", "N", "N", "N", "N", "Mo", "Mo", "Mo", "Mo", "N", "N", "N", "N", "Mo", "Mo", "Mo", "Mo"], "cartesian_positions_angstrom": [[-0.003, 4.072, -15.786], [-1.629, 6.754, -15.963], [1.619, 6.751, -15.968], [0.003, 9.253, -15.655], [1.44, 5.063, -14.613], [-1.439, 5.065, -14.61], [0.001, 7.294, -14.63], [1.584, 3.253, -13.652], [-1.59, 3.249, -13.651], [0.002, 5.702, -13.265], [-0.002, 0.61, -13.279], [-0.002, 2.514, -13.091], [0.0, 5.226, -11.388], [-0.001, 10.112, -11.359], [-0.001, 3.232, -11.305], [-0.002, 8.324, -11.205], [1.58, 5.692, -10.48], [-1.581, 5.691, -10.48], [1.514, 7.649, -10.406], [-1.516, 7.648, -10.405], [1.573, 5.1, -8.64], [-1.573, 5.1, -8.64], [-1.555, 3.208, -8.595], [1.553, 3.209, -8.594], [-0.001, 5.686, -7.735], [-0.001, 0.575, -7.73], [-0.001, 7.652, -7.711], [-0.001, 2.538, -7.696], [0.001, 5.109, -5.908], [-0.0, 3.214, -5.89], [0.001, 0.007, -5.903], [-0.0, 8.308, -5.897], [-1.573, 2.55, -4.994], [1.573, 5.681, -4.994], [1.573, 2.55, -4.994], [-1.573, 5.681, -4.994], [1.573, 5.109, -3.178], [1.573, 3.217, -3.178], [-1.573, 5.109, -3.178], [-1.573, 3.217, -3.178], [0.0, 2.55, -2.27], [0.0, 0.584, -2.27], [0.0, 7.647, -2.27], [0.0, 5.681, -2.27], [0.0, 0.012, -0.454], [0.0, 8.314, -0.454], [0.0, 5.109, -0.454], [0.0, 3.217, -0.454], [1.573, 2.55, 0.454], [-1.573, 5.681, 0.454], [-1.573, 2.55, 0.454], [1.573, 5.681, 0.454], [-1.573, 5.109, 2.27], [-1.573, 3.217, 2.27], [1.573, 5.109, 2.27], [1.573, 3.217, 2.27], [0.0, 7.647, 3.178], [0.0, 5.681, 3.178], [0.0, 2.55, 3.178], [0.0, 0.584, 3.178], [0.0, 5.109, 4.994], [0.0, 3.217, 4.994], [0.0, 0.012, 4.994], [0.0, 8.314, 4.994], [-1.572, 2.551, 5.892], [1.572, 5.685, 5.907], [1.573, 2.551, 5.892], [-1.573, 5.685, 5.907], [-1.572, 5.11, 7.716], [1.573, 5.11, 7.717], [1.574, 3.215, 7.716], [-1.572, 3.215, 7.716], [0.001, 2.548, 8.604], [0.0, 0.585, 8.636], [0.001, 7.645, 8.604], [-0.0, 5.683, 8.636], [0.003, 3.216, 10.43], [0.0, 10.204, 10.447], [-0.0, 5.106, 10.447], [0.004, 8.313, 10.431], [1.578, 7.639, 11.3], [-1.568, 7.637, 11.297], [-1.575, 5.699, 11.348], [1.571, 5.7, 11.346], [-1.576, 3.33, 13.049], [1.567, 3.322, 13.047], [-1.565, 5.223, 13.418], [1.58, 5.214, 13.411], [0.001, 1.268, 13.682], [0.008, 6.366, 13.679], [0.047, 3.108, 14.427], [0.053, 8.204, 14.425], [-1.538, 4.285, 15.535], [1.616, 4.254, 15.519], [0.102, 0.595, 15.605], [0.124, 5.678, 15.61], [1.021, 7.927, 16.944], [0.985, 2.835, 16.956], [-0.549, 8.62, 18.063], [0.84, 5.993, 17.667], [-2.279, 6.066, 17.764], [-0.577, 3.548, 18.107], [-0.674, 1.699, 19.086], [-2.195, 4.616, 19.141], [1.019, 4.554, 19.126], [-0.531, 6.756, 19.034], [0.969, 2.614, 20.273], [-0.598, 5.144, 20.495], [2.525, 5.175, 20.538], [0.872, 7.772, 20.328], [0.936, 6.2, 21.804], [-0.635, 8.478, 21.808], [-0.609, 3.223, 21.606], [-2.19, 6.193, 21.791]]}, "structure_relaxed_in_r2scan": {"lattice_angstrom": [[3.145, 5.098, 0.0], [-3.145, 5.098, 0.0], [-0.628, 2.369, 38.774]], "species": ["N", "N", "N", "N", "Mo", "Mo", "Mo", "N", "N", "N", "N", "Mo", "Al", "Al", "N", "N", "N", "N", "Ga", "Ga", "Al", "Al", "N", "N", "N", "N", "Ga", "Ga", "Al", "N", "Al", "N", "Ga", "N", "Ga", "N", "Al", "N", "Al", "N", "Ga", "N", "Ga", "N", "Al", "N", "Al", "N", "Ga", "N", "Ga", "N", "Al", "N", "Al", "N", "Ga", "N", "Ga", "N", "Al", "N", "Al", "N", "Ga", "N", "Ga", "N", "Al", "Al", "N", "N", "Ga", "N", "Ga", "N", "N", "Al", "Al", "N", "Ga", "Ga", "N", "N", "N", "N", "Mo", "Mo", "N", "N", "Mo", "Mo", "N", "N", "Mo", "Mo", "Mo", "Mo", "N", "N", "N", "N", "Mo", "Mo", "Mo", "Mo", "N", "N", "N", "N", "Mo", "Mo", "Mo", "Mo"], "cartesian_positions_angstrom": [[0.15, 4.268, -15.914], [-1.785, 6.779, -15.894], [1.585, 6.75, -15.98], [-0.016, 9.28, -15.706], [1.341, 5.177, -14.597], [-1.458, 5.167, -14.562], [-0.04, 7.373, -14.599], [1.568, 3.358, -13.636], [-1.56, 3.313, -13.691], [-0.01, 5.753, -13.194], [0.012, 0.664, -13.229], [0.013, 2.568, -13.126], [-0.001, 5.207, -11.354], [0.002, 10.137, -11.355], [-0.006, 3.233, -11.304], [0.001, 8.339, -11.238], [1.582, 5.696, -10.464], [-1.58, 5.698, -10.459], [1.512, 7.657, -10.418], [-1.514, 7.66, -10.419], [1.575, 5.104, -8.635], [-1.574, 5.104, -8.633], [-1.557, 3.212, -8.596], [1.556, 3.213, -8.598], [0.001, 5.69, -7.728], [-0.0, 0.582, -7.724], [-0.0, 7.653, -7.712], [-0.0, 2.544, -7.7], [0.0, 5.11, -5.908], [0.0, 3.216, -5.887], [-0.0, 0.01, -5.906], [-0.0, 8.312, -5.894], [-1.573, 2.55, -4.994], [1.573, 5.681, -4.994], [1.573, 2.55, -4.994], [-1.573, 5.681, -4.994], [1.573, 5.109, -3.178], [1.573, 3.217, -3.178], [-1.573, 5.109, -3.178], [-1.573, 3.217, -3.178], [0.0, 2.55, -2.27], [0.0, 0.584, -2.27], [0.0, 7.647, -2.27], [0.0, 5.681, -2.27], [0.0, 0.012, -0.454], [0.0, 8.314, -0.454], [0.0, 5.109, -0.454], [0.0, 3.217, -0.454], [1.573, 2.55, 0.454], [-1.573, 5.681, 0.454], [-1.573, 2.55, 0.454], [1.573, 5.681, 0.454], [-1.573, 5.109, 2.27], [-1.573, 3.217, 2.27], [1.573, 5.109, 2.27], [1.573, 3.217, 2.27], [0.0, 7.647, 3.178], [0.0, 5.681, 3.178], [0.0, 2.55, 3.178], [0.0, 0.584, 3.178], [0.0, 5.109, 4.994], [0.0, 3.217, 4.994], [0.0, 0.012, 4.994], [0.0, 8.314, 4.994], [-1.573, 2.551, 5.895], [1.573, 5.686, 5.904], [1.573, 2.551, 5.895], [-1.573, 5.686, 5.904], [-1.574, 5.113, 7.721], [1.572, 5.113, 7.721], [1.571, 3.219, 7.709], [-1.574, 3.219, 7.71], [-0.001, 2.551, 8.606], [-0.001, 0.59, 8.635], [-0.002, 7.648, 8.605], [-0.001, 5.688, 8.634], [-0.001, 3.214, 10.424], [-0.001, 10.202, 10.458], [-0.002, 5.103, 10.457], [-0.003, 8.313, 10.422], [1.57, 7.628, 11.29], [-1.573, 7.629, 11.296], [-1.573, 5.695, 11.342], [1.569, 5.694, 11.342], [-1.595, 3.291, 13.058], [1.559, 3.302, 13.066], [-1.558, 5.179, 13.467], [1.581, 5.19, 13.463], [0.004, 1.224, 13.596], [-0.002, 6.326, 13.616], [0.039, 3.007, 14.435], [0.042, 8.108, 14.451], [-1.527, 4.103, 15.558], [1.598, 4.128, 15.577], [0.1, 0.502, 15.572], [0.085, 5.592, 15.575], [0.966, 7.744, 16.901], [0.961, 2.65, 16.896], [-0.602, 8.394, 18.074], [0.862, 5.882, 17.826], [-2.36, 5.81, 17.693], [-0.519, 3.308, 18.101], [-0.534, 1.496, 19.177], [-2.123, 4.318, 19.02], [1.027, 4.468, 19.29], [-0.712, 6.504, 19.073], [0.993, 2.448, 20.36], [-0.656, 4.908, 20.517], [2.757, 4.844, 20.482], [0.891, 7.444, 20.294], [1.087, 5.783, 21.632], [-0.776, 8.45, 21.868], [-0.706, 2.966, 21.605], [-2.149, 6.078, 21.887]]}}], "notes_on_the_results": {"notes": ["the relaxation of cell 1 stopped before it had settled, so those values aren't a fully relaxed interface's", "at this strain the contact's ideal crystal is unstable, and distorts in the cell as it does in the bulk; the interface energy is rough, since a thin film needn't distort just as that bulk does, and each 0.03 eV an atom between them is worth about 0.3 J/m², or 30% of the interface energy", "the learned potential has this contact's own cell up to 44% from r²SCAN's, so its choice of cells is less sure"]}, "run_times": ["structure search with the learned potential PET-MAD, 2 runs (114 to 122 atoms): 455 to 683 s each on 16 vCPUs (AMD EPYC, Intel Xeon).", "r²SCAN relaxation in our DFT code, 2 runs (114 to 122 atoms): 471 to 729 s each on 16 vCPUs (AMD EPYC).", "r²SCAN single point in our DFT code (122 atoms): 1,005 s on 16 vCPUs (Intel Xeon).", "r²SCAN single point in our DFT code (114 atoms): 142 s on 16 vCPUs (AMD EPYC).", "r²SCAN single points of the bulk references in our DFT code (2 atoms): 6 s on 16 vCPUs (AMD EPYC).", "relaxation of the strained bulk contact with the learned potential PET-MAD, 2 runs (2 atoms): 19 to 22 s each on 4 vCPUs (AMD EPYC).", "relaxations of a shaken bulk supercell with the learned potential PET-MAD, 2 runs (32 atoms): 30 to 44 s each on 16 vCPUs (Intel Xeon).", "r²SCAN relaxation of a bulk supercell of the contact in our DFT code, 2 runs (32 atoms): 24 to 43 s each on 16 vCPUs (Intel Xeon).", "r²SCAN single point of a bulk supercell of the contact in our DFT code, 4 runs (32 atoms): 11 to 28 s each on 16 vCPUs (AMD EPYC, Intel Xeon)."]}